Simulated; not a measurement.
{"formula": "AgGa2S4", "space_group": "P-42m", "property": "plasma frequency and Fermi velocity", "method": {"name": "r²SCAN", "program": "The DFT code and BoltzTraP2 26.3.1", "known_error": "In our tests on 28 metals, its plasma frequencies missed the measured ones by 13% in the median and were mostly too high, most of all in the magnets Fe and FeSn, at 1.7 and 2.6 times the measured."}, "notes": ["BoltzTraP2 interpolated the bands from 135 irreducible k-points. The sums over the Fermi surface are at 300 K, without spin–orbit coupling. The plasma frequency is Drude's, unscreened. All electrons are taken to have one mean free path λ, which isn't calculated. Correlations that make electrons heavier are left out.", "These are the figures of the magnetic order that is given, and can change much with that order."], "caution": "The crystal's structure or ground state is in some doubt; see the notes after the results.", "structure": {"cell": {"a": 5.063, "c": 6.052}, "sites": [["Ag", "1a", 0, 0, 0], ["Ga", "2f", 0.5, 0, 0.5], ["S", "4n", 0.2669, 0.2669, 0.2669]], "relaxed_in": "r²SCAN", "starting_structure": "a calculated one from the Alexandria database"}, "values": {"plasma_frequency_eV": 2.47, "rms_fermi_velocity_1e5_m_per_s": 2.99, "resistivity_times_mean_free_path_1e-16_ohm_m2": 25.5, "lowest_plasma_frequency_eV": 1.09, "highest_plasma_frequency_eV": 2.92, "resistivity_times_mean_free_path_along_best_axis_1e-16_ohm_m2": 18.9, "resistivity_times_mean_free_path_along_worst_axis_1e-16_ohm_m2": 84.1, "spin_polarisation_of_current_percent": -23}, "ground_state": {"method": "r²SCAN", "program": "dft", "energy_above_hull_meV_per_atom": 98, "magnetic_order": "ferromagnetic", "kind_of_order_is_decided_in_this_method": false}, "notes_on_the_results": {"notes": ["The plasma frequency is 2.92 eV in the ab plane and 1.09 along c, with a root mean square of 2.47.", "The resistivity times λ is 18.9 × 10⁻¹⁶ Ω m² in the ab plane and 84.1 along c, with a harmonic mean of 25.5.", "The mean plasma frequency is 1.53 eV for the majority spin and 1.94 eV for the minority spin, which add in squares. In these sums the two spins have 0.29 and 0.28 states per eV and atom, with root-mean-square velocities of 2.60 and 3.35 × 10⁵ m/s. With one relaxation time, the current's spin polarisation is 23%, in favour of the minority spin.", "The remaining notes are on the crystal's structure and ground state.", "The magnetic order is undecided, since no order with opposed spins was tried. DFT often gives a metal weak moments that the real one lacks, so this one's may not be real."]}, "run_times": {"this_property": ["r²SCAN single point with band energies, 3 runs (7 atoms, 588 k-points, spin-polarised): from 16 s (bands at 60 k-points) to 26 s (bands at 320 k-points) on 16 vCPUs (AMD EPYC), summing to 58 s.", "BoltzTraP2, band interpolation and Boltzmann transport, 2 runs (7 atoms, 4 bands): 3 s (60 irreducible k-points) and 4 s (135 irreducible k-points) on 4 vCPUs (Intel Xeon).", "Together these used 16 vCPU-minutes."]}}